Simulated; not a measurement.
{"formula": "CoRh5", "space_group": "P4/mmm", "property": "plasma frequency and Fermi velocity", "method": {"name": "r²SCAN", "program": "The DFT code and BoltzTraP2 26.3.1", "known_error": "In our tests on 28 metals, its plasma frequencies missed the measured ones by 13% in the median and were mostly too high, most of all in the magnets Fe and FeSn, at 1.7 and 2.6 times the measured."}, "notes": ["BoltzTraP2 interpolated the bands from 2200 irreducible k-points. The sums over the Fermi surface are at 300 K, without spin–orbit coupling. The plasma frequency is Drude's, unscreened. All electrons are taken to have one mean free path λ, which isn't calculated. Correlations that make electrons heavier are left out.", "These are the figures of the magnetic order that is given, and can change much with that order.", "The remaining notes are on the crystal's structure and ground state.", "r²SCAN puts the magnetic metals Cr, Fe and Co too low in energy beside many of their compounds, so one that has been made can seem unstable, most of all where that element is among its competing phases.", "r²SCAN can give a metal moments that are too large, or that the real one lacks, and can choose the wrong order."], "structure": {"cell": {"a": 2.683, "c": 11.129}, "sites": [["Co", "1a", 0, 0, 0], ["Rh", "1d", 0.5, 0.5, 0.5], ["Rh", "2g", 0, 0, 0.3299], ["Rh", "2h", 0.5, 0.5, 0.1567]], "relaxed_in": "r²SCAN", "starting_structure": "a calculated one from the Alexandria database"}, "values": {"plasma_frequency_eV": 6.12, "rms_fermi_velocity_1e5_m_per_s": 4.1, "resistivity_times_mean_free_path_1e-16_ohm_m2": 5.82, "lowest_plasma_frequency_eV": 3.67, "highest_plasma_frequency_eV": 7.03, "resistivity_times_mean_free_path_along_best_axis_1e-16_ohm_m2": 4.47, "resistivity_times_mean_free_path_along_worst_axis_1e-16_ohm_m2": 14.7}, "ground_state": {"method": "r²SCAN", "program": "dft", "energy_above_hull_meV_per_atom": 28, "magnetic_order": "antiferromagnetic"}, "notes_on_the_results": {"notes": ["The plasma frequency is 7.03 eV in the ab plane and 3.67 along c, with a root mean square of 6.12. On their own k-mesh, these sums have 1.14 states per eV and atom at the Fermi level.", "The resistivity times λ is 4.47 × 10⁻¹⁶ Ω m² in the ab plane and 14.7 along c, with a harmonic mean of 5.82."]}, "run_times": {"this_property": ["r²SCAN single point with band energies, 17 runs (12 atoms, 648 k-points, spin-polarised): from 15 s (bands at 77 k-points) to 2.1 min (bands at 315 k-points) on 16 vCPUs, summing to 18 min.", "BoltzTraP2, band interpolation and Boltzmann transport, 5 runs (12 atoms, 50 bands): from 12 s (155 irreducible k-points) to 77 s (2,200 irreducible k-points) on 4 vCPUs (AMD EPYC), summing to 2.4 min.", "Together these used 5.0 vCPU-hours."]}}